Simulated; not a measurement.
{"formula": "CuRhF6", "space_group": "R-3", "property": "effective masses", "method": {"name": "r²SCAN without spin–orbit coupling or phonons, as the bare bands' conductivity masses, averaged over each edge's carriers at 300 K", "program": "The DFT code and BoltzTraP2 26.3.1", "known_error": "We have no test on magnets, whose masses depend strongly on the functional."}, "notes": ["A carrier's mass is the harmonic mean over directions.", "The distance to the next band is the least at one k-point, among the states within 0.1 eV of the edge.", "A density-of-states mass is that of one band with both spins which would hold as many carriers.", "The moments are held in their order, which a real crystal may have lost at 300 K. Another order, even of nearly the same energy, can halve or double a heavy mass.", "Coordinates of k are in the reciprocal axes of the conventional cell.", "The remaining notes are on the crystal's structure and ground state.", "r²SCAN can choose the wrong magnetic order, or give one to a crystal that really has none."], "caution": "Some of these results are doubtful; see the notes after them.", "values": {"electron_mass_mₑ": 2.3, "electron_masses_by_direction_mₑ": {"in the ab plane": 3.5, "along c": 1.4}, "electron_density_of_states_mass_mₑ": 8.4, "effective_density_of_conduction_states_at_300_K_per_cm3": 6.1e+20, "conduction_bottom_at": "zone-boundary point k = (0.5, 0, 0.5)", "distance_to_the_next_conduction_band_of_its_spin_eV": 0.0, "distance_to_the_conduction_bottom_of_the_other_spin_eV": 2.1, "hole_mass_mₑ": 2.1, "hole_masses_by_direction_mₑ": {"in the ab plane": 2.4, "along c": 1.6}, "hole_density_of_states_mass_mₑ": 5.3, "effective_density_of_valence_states_at_300_K_per_cm3": 3e+20, "valence_top_at": "zone-boundary point k = (0.5, 0, 0.5)", "distance_to_the_next_valence_band_of_its_spin_eV": 0.0, "distance_to_the_valence_top_of_the_other_spin_eV": 0.26}, "structure": {"cell": {"a": 4.855, "c": 13.453}, "sites": [["Cu", "3a", 0, 0, 0], ["Rh", "3b", 0, 0, 0.5], ["F", "18f", -0.001, 0.3478, 0.25]], "relaxed_in": "r²SCAN", "starting_structure": "a calculated one from the Open Quantum Materials Database"}, "ground_state": {"method": "r²SCAN", "program": "dft", "energy_above_hull_meV_per_atom": 0, "magnetic_order": "ferromagnetic"}, "notes_on_the_results": {"notes": ["The gap of these bands, 0.29 eV, is well under HSE06's, 1.09, but HSE06 can overstate the gaps of such compounds, so either may be the nearer.", "The remaining notes are on the crystal's structure and ground state.", "Without a U, the gap in r²SCAN of a compound with moments on an open d shell can be several times too narrow.", "The ground state leaves out spin–orbit coupling, which is strong on Rh, and can change or remove the moments, and with them the order and any gap."]}, "run_times": {"this_property": ["r²SCAN single point with band energies, 5 runs (8 atoms, 432 k-points, spin-polarised): from 8 s (bands at 114 k-points) to 15 s (bands at 262 k-points) on 16 vCPUs (AMD EPYC), summing to 58 s.", "r²SCAN single point with band energies (8 atoms, 432 k-points, bands at 1 k-point, spin-polarised): 11 s on 4 vCPUs (AMD EPYC).", "BoltzTraP2, band interpolation and Boltzmann transport (8 atoms, 8 bands, 622 irreducible k-points): 17 s on 4 vCPUs (AMD EPYC).", "Together these used 17 vCPU-minutes."]}}